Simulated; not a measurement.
{"formula": "RbLiHfS3", "space_group": "Cmcm", "property": "point defect", "of": {"defect": "interstitial H"}, "method": {"name": "r²SCAN supercell at one k-point, searched from several starting structures in PBEsol, corrected for its size, and set against HSE06's band edges", "program": "VASP 6.6.1, with our DFT code for the band edges and the permittivity, and pydefect 0.10.1 for the correction", "known_error": "Hydrogen's levels were 0.07 eV from measured ones on average in eight semiconductors; formation energies were 0.5 eV off for Schottky and Frenkel pairs, nearly all in halides, and a like calculation of neutral oxygen vacancies was 0.8 eV off."}, "notes": ["Charges from +1 to −1 were calculated, in a supercell of 60 atoms whose images lie 10.0 Å apart. There, at one mean-value k-point, away from Γ, VASP relaxed twelve defect structures with PBEsol, and then, with r²SCAN, the best at each charge that the defect held. A relaxation stops, often at its first step in the second functional, once it is predicted to gain under 4 meV more in the first or 8 meV in the second, and that gain is counted. One that runs out of steps may have up to 50 meV left. The size correction (after Kumagai and Oba) uses a static permittivity of 7 to 42 by axis.", "Only its likeliest places were calculated, so a lower one may have been missed. Only the nearest neighbours are listed, so longer bonds may be left out. HSE06 often makes so wide a gap too narrow, by a few tenths of an eV or, in the widest, by over 2 eV, so levels may lie further from one edge or both than is given, and one just inside the true gap may be missed. The edges' error also passes into the formation energies of charged states, and of those with a shallow or localised carrier.", "The remaining notes are on the crystal's structure and ground state.", "The gap in r²SCAN is typically 20 to 30% too narrow, by our tests."], "caution": "Some of these results are doubtful; see the notes after them.", "values": {"host_band_gap_eV": 2.51, "stable_charges": [1, -1], "transition_levels": [{"charges": "+1/-1", "above_valence_band_eV": 1.97, "below_conduction_band_eV": 0.54}], "formation_energy_with_fermi_level_at_valence_band_top_eV": {"+1": -0.11, "-1": 3.83}, "formation_energy_with_fermi_level_in_mid_gap_eV": 1.15, "growth_for_these_energies": {"favours_the_defect": "most", "chemical_potentials_from_elements_at_0_K_eV": {"H": -0.71}, "in_equilibrium_with": ["H₂ gas at 1000 K and 1 bar"]}}, "structure": {"cell": {"a": 3.789, "b": 14.504, "c": 9.967}, "sites": [["Rb", "4c", 0, 0.2624, 0.25], ["Li", "4c", 0, 0.5432, 0.25], ["Hf", "4a", 0, 0, 0], ["S", "4c", 0, 0.9517, 0.25], ["S", "8f", 0, 0.3837, 0.5433]], "relaxed_in": "r²SCAN", "starting_structure": "a calculated one, made by putting other elements into a structure from the Materials Project or the Crystallography Open Database and relaxing it with the learned potential PET-OMat"}, "ground_state": {"method": "r²SCAN", "program": "our DFT code", "energy_above_hull_meV_per_atom": 6, "magnetic_order": "none"}, "notes_on_the_results": {"notes": ["Aligned by the mean electrostatic potential, HSE06's valence-band top lies 0.34 eV below r²SCAN's, and its conduction-band bottom 0.21 eV above r²SCAN's, whose gap is 1.96 eV with the supercell's settings. These values leave out spin–orbit coupling, which narrows the ground state's gap by 0.02 eV. Unless it is said below, a deep level stays put while those edges move, so its depth changes by that edge's shift.", "The level (+1/−1) takes more than one electron at once (negative U), and there the charge 0 lies 0.27 eV higher with its electron self-trapped (and its self-interaction taken out).", "At a charge of +1, it has 1 S at 1.33 Å. At a charge of −1, it has 1 Hf at 1.82 Å, 2 Li at 2.18 Å and 1 Rb at 2.59 Å.", "The following capture's numbers are only for information, and aren't settled, since one of its two states is never stable. At a charge of 0 the defect can capture a hole from the valence-band top, which frees 2.24 eV. The atoms then move, by 1.4 amu^½ Å in mass-weighted distance, and give 0.27 eV to phonons, so the emission peaks at 1.97 eV. Of that relaxation, 0.21 eV is the correction for the cell's size, mostly for the ions' polarisation beyond it. The motion and its forces are only those within the cell. They relax too little within the cell for the phonons' energy to be told from noise, but by a classical estimate the band is 0.28 eV wide at half its height at 300 K. As it came, that energy is 40 meV, for a Huang–Rhys factor of 6.7, which is only for information. The two states' parabolas cross 3.6 eV up, which is the classical barrier to capture without light. Any error in HSE06's gap passes into these energies. This capture is at the level (+1/0), 2.24 eV above the valence-band top and 0.27 eV below the conduction-band bottom. That isn't among the levels above, since the state at a charge of 0 misses being stable by 0.27 eV where it comes nearest. In that state the electron traps itself. 25% of its orbital is on one Hf, with 60% in all on four more Hf, up to 7.4 Å away. The first Hf's 6 bonds to S, of 2.57 Å, change by between −0.01 and +0.03 Å.", "With the Fermi level at the valence-band top, the formation energy is 2.13 eV at a charge of 0. By these runs that charge is never stable.", "H₂ is taken as no richer than at 1000 K and 1 bar, and all else is at 0 K. Steam and hydrogen's other gaseous compounds are counted only as solids at 0 K, so in a crystal that hydrogen reduces easily the true formation energy is higher. With the Fermi level less than 0.11 eV above the valence-band top its energy is below zero, so it would form until it had pushed the Fermi level back.", "Another form of this crystal is 2 meV per atom lower, so this one may be unstable to a distortion that this supercell can't hold."]}, "run_times": {"this_property": ["Our DFT code, r²SCAN single point (12 atoms, 48 k-points): 9 s on 4 vCPUs (AMD EPYC).", "Our DFT code, HSE06 single point with band energies (12 atoms, 48 k-points, bands at 3 k-points): 77 s on 16 vCPUs (AMD EPYC).", "Our DFT code, r²SCAN single point with band energies (12 atoms, 80 k-points, bands at 4 k-points): 11 s on 4 vCPUs (AMD EPYC).", "Our DFT code, r²SCAN DFPT Γ-point phonons, permittivity and Born charges with their ground state (12 atoms, 81 k-points, 375-point k-mesh for the density and further k-points of its own for the field's response): 87 s on 16 vCPUs (AMD EPYC).", "pydefect, finite-size charge corrections, 18 runs: 2 to 4 s each on 4 vCPUs (Intel Xeon), summing to 43 s.", "Its runs, timed or not, include those on the perfect crystal, and any on an element, but not those behind its hull of competing phases."]}}